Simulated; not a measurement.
{"formula": "Fe2MnSi", "space_group": "R-3m", "property": "relaxed structure and ground state", "method": {"name": "PBE0", "program": "dft", "in_general": "The crystal is relaxed with density functional theory in a plane-wave PAW code, using PBE0, a hybrid functional with a quarter of exact exchange, with spin. DFT starts from a learned potential's guess (PET-MAD or PET-OMat) where that lies near the starting structure, and from the starting structure too where the guess goes far. A few collinear magnetic orders are tried wherever a moment survives, and the relaxation keeps the starting symmetry unless such an order lowers it. All this is at 0 K, for perfectly ordered crystals, without zero-point energy, spin–orbit coupling, a Hubbard U or long-range dispersion forces. Here r²SCAN relaxes each crystal first and searches its magnetic orders. PBE0 then relaxes it again on a coarser k-mesh, and its energy is corrected to the usual mesh by the change that r²SCAN shows between the two. In HSE06, where we tested it, that leaves an error of about 2 meV per atom in an insulator, and up to 20 in a metal. Where both functionals give a crystal no moments and a gap of over 0.15 eV, and r²SCAN shows that the coarser mesh displaces its structure, that is corrected in the same way.", "caveats": ["In a magnetic alloy or element, PBE0 has several states of the d orbitals, and one of lower symmetry may lie below this one. In our tests in HSE06 one did in four of eight such metals, by 0.04 to 0.21 eV per atom."]}, "notes": ["In a magnetic alloy or element, PBE0 has several states of the d orbitals, and one of lower symmetry may lie below this one. In our tests in HSE06 one did in four of eight such metals, by 0.04 to 0.21 eV per atom.", "PBE0 began from r²SCAN's result, and ran on a coarser k-mesh. Its energy is corrected to the usual mesh by the change that r²SCAN shows between the two, which in a metal leaves it uncertain by 5 to 20 meV per atom."], "structure": {"cell": {"a": 4.099, "c": 21.198}, "sites": [["Fe", "6c", 0, 0, 0.122], ["Fe", "6c", 0, 0, 0.3785], ["Mn", "3a", 0, 0, 0], ["Mn", "3b", 0, 0, 0.5], ["Si", "6c", 0, 0, 0.2459]], "relaxed_in": "PBE0", "starting_structure": "a calculated one from the Materials Project", "before_relaxation": {"space_group": "Fm-3m", "cell": {"a": 5.547}, "sites": [["Fe", "8c", 0.25, 0.25, 0.25], ["Mn", "4a", 0, 0, 0], ["Si", "4b", 0.5, 0.5, 0.5]]}}, "values": {"volume_Å3_per_atom": 12.86, "density_g_per_cm3": 6.29, "formation_energy_eV_per_atom": 0.001, "band_gap_eV": 0.0, "magnetic_order": "ferrimagnetic", "net_spin_moment_μB_per_formula_unit": 0.34, "largest_atomic_spin_moment_μB": 3.85}, "notes_on_the_results": {"notes": ["Relaxed Fe₂MnSi: space group R-3m, 8 atoms in the primitive cell, 12.86 Å³ per atom, 6.29 g/cm³", "The crystal began in space group Fm-3m with 4 atoms in the primitive cell, and lost some of that symmetry.", "Neighbours: Fe1 has 4 Si (3 at 2.48 and 1 at 2.63 Å), 4 Mn (3 at 2.55 and 1 at 2.59 Å) and 3 Fe at 2.87 Å. Fe2 has 4 Si (3 at 2.53 and 1 at 2.81 Å), 4 Mn (3 at 2.55 and 1 at 2.58 Å) and 6 Fe (3 at 2.87 and 3 at 3.04 Å). Mn1 has 8 Fe (6 at 2.55 and 2 at 2.59 Å) and 6 Si at 3.01 Å. Mn2 has 8 Fe (6 at 2.55 and 2 at 2.58 Å) and 6 Si at 2.90 Å. Si has 8 Fe at 2.48 to 2.81 Å and 6 Mn (3 at 2.90 and 3 at 3.01 Å).", "Formation energy: 0.001 eV per atom, from ferromagnetic bcc Fe (space group Im-3m), antiferromagnetic δ-Mn (space group Im-3m, not its usual form) and Si (space group Fd-3m).", "Magnetism: ferrimagnetic, with a net moment of 0.34 μB per formula unit (μ₀M = 0.077 T). Spins are parallel out to 2.55 Å, and opposed in all of the Fe2–Mn2 pairs at 2.58 Å and in all of the Fe1–Mn1 pairs at 2.59 Å. The moments within atomic spheres, whose radii are about 0.4 of each atom's shortest bond and so grow with it, are Fe2 2.69, Fe1 −2.50, Mn1 3.85, Mn2 −3.70 μB. This order is the lowest that a search in r²SCAN found from 13 collinear starts. In r²SCAN itself, the best order with opposed spins lies 50 meV per Fe or Mn atom below parallel spins.", "r²SCAN had relaxed the crystal to 10.80 Å³ per atom.", "Band gap (PBE0): none, so it is a metal."]}, "run_times": {"this_calculation": ["r²SCAN single point, 20 runs: from 3 s (4 atoms, 6×6×6 k-mesh, spin-polarised) to 19 s (8 atoms, 864 k-points, spin-polarised) on 4 vCPUs, summing to 2.3 min.", "r²SCAN relaxation, 6 runs (spin-polarised): from 7 s (4 atoms, 1,024 k-points, 4 steps) to 20 s (8 atoms, 392 k-points, 9 steps) on 4 vCPUs, summing to 87 s.", "r²SCAN single point, 3 runs (8 atoms, spin-polarised): from 81 s (2,916 k-points) to 5.0 min (972 k-points) on 4 vCPUs, summing to 7.9 min.", "r²SCAN single point (8 atoms, 2,916 k-points, spin-polarised): 28 s on one H100 GPU.", "PBE0 single point, 6 runs (spin-polarised): from 54 s (4 atoms, 8×8×8 k-mesh) to 5.5 min (8 atoms, 256 k-points) on 16 vCPUs (AMD EPYC), summing to 19 min.", "PBE0 relaxation, 3 runs (spin-polarised): from 5.0 min (8 atoms, 108 k-points, 4 steps) to 16 min (8 atoms, 256 k-points, 9 steps) on 16 vCPUs, summing to 32 min.", "Together these used 14 vCPU-hours and 28 s of an H100."]}}